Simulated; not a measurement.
{"formula": "C18H24CuN6O6", "space_group": "P-1", "property": "magnetic ordering temperature, exchange couplings and magnons", "method": {"name": "r²SCAN+rVV10 fit to collinear orders' energies, with a classical Monte Carlo", "program": "The DFT code and UppASD 6.0.2", "known_error": "Our tests had too few crystals with such spins to give its error."}, "notes": ["These values belong to the calculated collinear order, which may well not be the real one, and another order would have others.", "The couplings are from the energies of collinear orders, with the relaxed crystal held. 14 runs were made, in cells of up to 110 atoms. The k-meshes have 12 points.", "The Curie–Weiss temperature is much rougher than an ordering temperature, and can have the wrong sign where couplings compete.", "With the same couplings, quantum spins S would have mean-field and Curie–Weiss temperatures (S + 1)/S times as large as these classical ones.", "The remaining notes are on the crystal's structure and ground state.", "Without a U, the gap in r²SCAN+rVV10 of a compound with moments on an open d shell can be several times too narrow.", "r²SCAN+rVV10 can choose the wrong magnetic order, or give one to a crystal that really has none."], "caution": "Some of these results are doubtful; see the notes after them.", "values": {"curie_temperature_K": null}, "structure": {"cell": {"a": 7.637, "b": 8.604, "c": 8.83, "alpha": 65.05, "beta": 87.06, "gamma": 67.25}, "sites": [["N", "2i", 0.0576, 0.1393, 0.1049], ["N", "2i", 0.1872, 0.7584, 0.1772], ["N", "2i", 0.439, 0.7805, 0.4979], ["H", "2i", -0.0031, 0.7291, 0.3511], ["H", "2i", 0.0538, 0.6127, 0.7058], ["H", "2i", 0.1409, 0.1811, 0.4243], ["H", "2i", 0.1604, 0.4662, 0.0946], ["H", "2i", 0.2134, 0.4115, 0.5558], ["H", "2i", 0.3468, 0.2467, 0.2117], ["H", "2i", 0.3206, 0.1075, 0.8221], ["H", "2i", 0.2796, 0.9931, 0.7395], ["H", "2i", 0.3124, 0.8395, 0.5349], ["H", "2i", 0.405, 0.7643, 0.0271], ["H", "2i", 0.3644, 0.5505, 0.7859], ["H", "2i", 0.4882, 0.8598, 0.3982], ["Cu", "1a", 0, 0, 0], ["C", "2i", 0.0089, 0.8487, 0.7531], ["C", "2i", 0.0667, 0.265, 0.2955], ["C", "2i", 0.1388, 0.6602, 0.3247], ["C", "2i", 0.1675, 0.2401, 0.0434], ["C", "2i", 0.1947, 0.3164, 0.1621], ["C", "2i", 0.2589, 0.4834, 0.4379], ["C", "2i", 0.3657, 0.6803, 0.1436], ["C", "2i", 0.4425, 0.3958, 0.3999], ["C", "2i", 0.4947, 0.5041, 0.2489], ["O", "2i", 0.1202, 0.9182, 0.677], ["O", "2i", 0.2345, 0.2647, 0.9097], ["O", "2i", 0.379, 0.026, 0.7663]], "relaxed_in": "r²SCAN+rVV10", "starting_structure": "a measured one from the Crystallography Open Database"}, "ground_state": {"method": "r²SCAN+rVV10", "program": "dft", "energy_above_hull_meV_per_atom": 147, "magnetic_order": "ferromagnetic", "kind_of_order_is_decided_in_this_method": false}, "notes_on_the_results": {"notes": ["The fit is too poor for any of the figures below to be given as a value. Such a misfit comes from couplings of more than two spins, from orbitals that are filled differently in different orders, or from longer couplings than could be fitted.", "They are fitted to E = −Σ J e·e over pairs of unit vectors, so a positive J favours parallel spins. There are 5 couplings, out to 9.4 Å, which take in those of longer bonds. Of the couplings, 2 are too small to tell from none, and taken as none. The fit misses the energies by 0.01 meV per spin, where those energies span 0.10 meV per spin. The spins are Cu 1.0 μB, by the orders' net moments.", "The chief couplings in meV, each with the first atom's number of such neighbours: Cu–Cu −0.01 (2 at 8.60 Å), −0.01 (2 at 8.83 Å), −0.03 (2 at 9.38 Å).", "All of one atom's couplings add up to: Cu −0.11 meV.", "Cooled in UppASD, the model ends in a spiral or canted state, 0.09 meV per spin below this order. In that state the Cu–Cu pairs at 8.60 Å that are parallel in this order have a mean cosine of −0.50, and the Cu–Cu pairs at 9.38 Å that are parallel in this order have a mean cosine of −0.87.", "In a classical Monte Carlo (UppASD) the cooled state orders at 0.05 K, against 0.25 K in mean field. That state isn't the collinear order that was calculated. In one direction its order has next to no stiffness, since its layers or chains are hardly coupled or since couplings cancel, and a lone layer or chain of such spins never quite orders. So the Monte Carlo's figure is only an estimate: the temperature at which the order spreads across the finite sample that was simulated, or across one of its layers. Whether and where the real crystal orders would depend on its anisotropy and on quantum fluctuations, which are left out. The Curie–Weiss temperature is −0.41 K for these classical spins.", "The remaining notes are on the crystal's structure and ground state.", "Its volume ends 9% smaller than in the measured structure from which it began. The calculation leaves out thermal and zero-point expansion.", "The magnetic order is undecided, since the lowest states are too close to rank with confidence. The spins lie 7.6 Å or more apart and hardly couple, so they would be paramagnetic at all but the lowest temperatures."]}, "run_times": {"this_property": ["r²SCAN+rVV10 single point, 14 runs (110 atoms, 12 k-points, spin-polarised): 15 to 61 s each on 16 vCPUs, summing to 7.5 min.", "UppASD, classical Heisenberg Monte Carlo temperature scan with the model's ground state (1 spin and 3 couplings per cell, supercells of some thousands of spins): 30 s on 16 vCPUs (AMD EPYC).", "Together these used 2.1 vCPU-hours."]}}